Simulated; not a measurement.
{"formula": "C6H4Cl2CuN2", "space_group": "P2_1/c", "property": "Bader charges", "method": {"name": "r²SCAN+rVV10, with Bader's analysis of the density", "program": "our DFT code", "known_error": "In our tests on over 100 crystals, our DFT code's and VASP's mean charges of an element differed by 0.01 e in the median, and by about 0.3 e at most, in perchlorates, where our DFT code's match a calculation with all the electrons."}, "notes": ["Sites are numbered by element in the order of the structure's list, and are given only where an element's atoms differ by 0.05 e or more.", "A Bader charge is not an oxidation state: in a salt it's usually smaller, and in an alloy it also counts how the atoms share the space.", "Our own script averages the atoms' charges, and gives any maximum of the density on a bond between two like atoms of a non-metal or metalloid to those atoms.", "The remaining notes are on the crystal's structure and ground state.", "r²SCAN binds monovalent Cu in halides too weakly against divalent Cu and the metal, by 0.3 to 0.5 eV for each Cu atom in our tests against measurement. So it makes the real CuCl, CuBr and CuI unstable, and halides with less Cu too stable.", "Without a U, the gap in r²SCAN+rVV10 of a compound with moments on an open d shell can be several times too narrow.", "r²SCAN+rVV10 can choose the wrong magnetic order, or give one to a crystal that really has none."], "caution": "The crystal's structure or ground state is in some doubt; see the notes after the results.", "structure": {"cell": {"a": 3.722, "b": 26.957, "c": 8.213, "beta": 108.43}, "sites": [["Cu", "4e", 0.1896, 0.0579, 0.0422], ["C", "4e", 0.2109, 0.6927, 0.8222], ["C", "4e", 0.2858, 0.1492, 0.2377], ["C", "4e", 0.2736, 0.6105, 0.9555], ["C", "4e", 0.3539, 0.6612, 0.968], ["C", "4e", 0.4212, 0.181, 0.376], ["C", "4e", 0.4268, 0.5814, 0.0993], ["N", "4e", 0.1001, 0.7185, 0.7046], ["N", "4e", 0.3588, 0.1004, 0.2505], ["H", "4e", 0.1149, 0.1627, 0.1131], ["H", "4e", 0.0982, 0.5942, 0.837], ["H", "4e", 0.3519, 0.22, 0.3622], ["H", "4e", 0.3775, 0.5418, 0.0959], ["Cl", "4e", 0.0482, 0.0018, 0.8166], ["Cl", "4e", 0.4614, 0.6045, 0.581]], "relaxed_in": "r²SCAN+rVV10", "starting_structure": "a measured one from the Crystallography Open Database"}, "values": {"mean_charges_e": {"Cu": 1.04, "C": 0.35, "N": -1.28, "H": 0.14, "Cl": -0.59}, "charges_of_unlike_sites_e": {"C1": 0.96, "C2": 0.53, "C3": 0.02, "C4": 0.07, "C5": 0.02, "C6": 0.53, "N1": -1.24, "N2": -1.31}, "mean_basin_volumes_Å3": {"Cu": 10.7, "C": 10.5, "N": 17.8, "H": 5.6, "Cl": 27.5}}, "ground_state": {"method": "r²SCAN+rVV10", "program": "our DFT code", "energy_above_hull_meV_per_atom": 283, "magnetic_order": "ferromagnetic", "kind_of_order_is_decided_in_this_method": false}, "notes_on_the_results": {"notes": ["The basins leave out 4% of the cell, where the density is under 0.001 electrons per bohr³.", "The remaining notes are on the crystal's structure and ground state.", "The magnetic order is undecided, since the lowest states are too close to rank with confidence.", "The gap depends on the order: in r²SCAN+rVV10 and on the same k-points, another state, with opposed spins and no net moment, has a gap that is 0.23 eV wider."]}, "run_times": {"this_property": ["Our DFT code, r²SCAN+rVV10 single point with Bader charges (60 atoms, 60 k-points, spin-polarised): 2.7 min on 16 vCPUs (AMD EPYC)."]}}